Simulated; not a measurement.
{"formula": "Ti6Ni5Ga", "space_group": "P-1", "property": "orbital make-up of the electronic states", "method": {"name": "r²SCAN, with Löwdin's projections of the states", "program": "our DFT code", "known_error": "In our tests on 61 crystals, our DFT code and VASP agreed within 0.05 eV on a centre and 1 point on a share nine times in ten, but another choice of orbitals often changes a share by 10 to 60% of itself, and typically moves a centre by 0.1 eV, or by 0.3 for an early metal's d and 0.7 for a metal's p."}, "notes": ["Our DFT code projects the states on free atoms' orbitals, made orthogonal by Löwdin's method, and our own script averages over energy, so counts and shares are approximate.", "A shell's centre is the mean energy of the middle 80% of its filled states, over all its element's atoms, and its marks are the means around their 10% and 90% points. Its count includes its share of the bonds, so a formally empty shell has one too.", "Energies are from the Fermi level, and states are counted down to −12 eV, or −17 for Ti 3d, Ga 4s and Ga 4p. A shell may have gaps between its marks, so its centre is a mean and needn't be a level. Weight in a distant band can pull a mark far out, and the centre too.", "Densities of states are of both spins, and are converged to about 5%, except beside narrow peaks and in dips. Those at the Fermi level are averaged over about 0.1 eV, so beside a steep edge they take in its tail.", "The rest of the states lies in shells that aren't named, such as most elements' outer s, or in no orbital, as between the atoms. Most metals' empty p shells aren't projected on, so their neighbours' counts and shares take in part of that weight.", "The remaining notes are on the crystal's structure and ground state.", "r²SCAN can give a metal moments that are too large, or that the real one lacks, and can choose the wrong order."], "caution": "The crystal's structure or ground state is in some doubt; see the notes after the results.", "values": {"filled_shells": {"Ti 3d": {"electrons_per_atom": 2.9, "centre_eV": -2.0, "lower_mark_eV": -4.1, "upper_mark_eV": -0.3}, "Ni 3d": {"electrons_per_atom": 8.8, "centre_eV": -2.44, "lower_mark_eV": -3.5, "upper_mark_eV": -1.2}, "Ga 4s": {"electrons_per_atom": 1.3, "centre_eV": -7.19, "lower_mark_eV": -8.5, "upper_mark_eV": -3.0}, "Ga 4p": {"electrons_per_atom": 2.8, "centre_eV": -3.04, "lower_mark_eV": -5.4, "upper_mark_eV": -0.7}}, "states_at_the_fermi_level_per_eV_per_atom": 0.74, "mean_states_per_eV_per_atom_in_ranges_from_the_fermi_level": {"−1.5 to 0 eV": 0.86, "−0.3 to 0 eV": 0.79, "0 to 0.3 eV": 0.67, "0 to 1.5 eV": 1.02}, "shares_at_the_fermi_level_percent": {"Ti 3d": 60, "Ni 3d": 23, "Ga 4p": 4, "the rest": 13}, "states_at_the_fermi_level_per_eV_per_atom_of_its_element": {"Ti 3d": 0.88, "Ni 3d": 0.41, "Ga 4s": 0.022, "Ga 4p": 0.33}}, "structure": {"cell": {"a": 4.297, "b": 6.296, "c": 7.16, "alpha": 115.55, "beta": 106.47, "gamma": 91.08}, "sites": [["Ti", "2i", 0.1341, 0.3987, 0.335], ["Ti", "2i", 0.1781, 0.928, 0.367], ["Ti", "2i", 0.4721, 0.2164, 0.9563], ["Ni", "1a", 0, 0, 0], ["Ni", "2i", 0.3994, 0.7992, 0.6771], ["Ni", "2i", 0.4011, 0.3926, 0.6931], ["Ga", "1c", 0, 0.5, 0]], "relaxed_in": "r²SCAN", "starting_structure": "a calculated one from the Alexandria database"}, "ground_state": {"method": "r²SCAN", "program": "our DFT code", "energy_above_hull_meV_per_atom": 40, "magnetic_order": "ferromagnetic", "kind_of_order_is_decided_in_this_method": false}, "notes_on_the_results": {"notes": ["Within 1.5 eV of the Fermi level the density of states, per eV and atom and averaged over about 0.1 eV, is highest (1.18) at +0.50 eV. Within 1.5 eV of the Fermi level it is lowest (0.65) at +0.15 eV.", "The remaining notes are on the crystal's structure and ground state.", "The magnetic order is undecided, since the lowest states are too close to rank with confidence."]}, "run_times": {"this_property": ["Our DFT code, r²SCAN single point with density of states (12 atoms, 378 k-points, 2,112-point k-mesh for the density of states, spin-polarised): 11 min on 16 vCPUs (AMD EPYC)."]}}